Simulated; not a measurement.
{"formula": "K3PuP2S8", "space_group": "P2_1/c", "property": "effective masses", "method": {"name": "r²SCAN+rVV10 without spin–orbit coupling or phonons, as the bare bands' conductivity masses, averaged over each edge's carriers at 300 K", "program": "The DFT code and BoltzTraP2 26.3.1"}, "notes": ["A carrier's mass is the harmonic mean over directions.", "The distance to the next band is the least at one k-point, among the states within 0.1 eV of the edge.", "The moments are held in their order, which a real crystal may have lost at 300 K. Another order, even of nearly the same energy, can halve or double a heavy mass.", "Values are capped at 50 mₑ. A heavier mass is only rough, and the interpolation's noise can make it far too light.", "In reality an actinide's 5f bands are much changed by spin–orbit coupling and by correlation, which are left out, so the figures for any edge that is made of them are only a rough guide.", "Coordinates of k are in the reciprocal axes of the conventional cell.", "The remaining notes are on the crystal's structure and ground state.", "A partly filled 5f shell has several states in r²SCAN, and a calculation can end in one that is up to 0.1 eV per atom above the lowest, with another gap and another ranking of the magnetic orders.", "r²SCAN puts the filled 5f levels of plutonium too high and the empty ones too low, so the real gap may be much wider than r²SCAN's.", "With spin–orbit coupling a gap in r²SCAN+rVV10 is usually too narrow, so it needn't be nearer the real one than the gap without.", "r²SCAN+rVV10 can choose the wrong magnetic order, or give one to a crystal that really has none."], "caution": "Some of these results are doubtful; see the notes after them.", "values": {"electron_mass_mₑ": "over 50", "electron_masses_by_direction_mₑ": {"at 6° from a": "over 50", "at 6° from the normal to the ab plane": "over 50", "along b": "over 50"}, "electron_density_of_states_mass_mₑ": 11, "effective_density_of_conduction_states_at_300_K_per_cm3": 9.8e+20, "conduction_bottom_at": "zone-boundary point k = (0.5, 0.5, 0)", "distance_to_the_next_conduction_band_of_its_spin_eV": 0.09, "hole_mass_mₑ": 18, "hole_masses_by_direction_mₑ": {"along a": 6.9, "normal to the ab plane": "over 50", "along b": "over 50"}, "hole_density_of_states_mass_mₑ": 6.7, "effective_density_of_valence_states_at_300_K_per_cm3": 4.4e+20, "valence_top_at": "zone-boundary point k = (0.5, 0, 0.5)", "distance_to_the_next_valence_band_of_its_spin_eV": 0.03}, "structure": {"cell": {"a": 8.9, "b": 17.02, "c": 9.368, "beta": 88.41}, "sites": [["K", "4e", 0.1066, 0.2084, 0.1363], ["K", "4e", 0.2296, 0.0251, 0.5186], ["K", "4e", 0.3925, 0.7023, 0.8627], ["Pu", "4e", 0.278, 0.5101, 0.4665], ["P", "4e", 0.0267, 0.6005, 0.723], ["P", "4e", 0.4905, 0.1058, 0.2468], ["S", "4e", 0.0387, 0.0192, 0.182], ["S", "4e", 0.0681, 0.6286, 0.9264], ["S", "4e", 0.1721, 0.6562, 0.5853], ["S", "4e", 0.1899, 0.1304, 0.8223], ["S", "4e", 0.2865, 0.6208, 0.2238], ["S", "4e", 0.3645, 0.174, 0.3764], ["S", "4e", 0.4533, 0.5144, 0.7469], ["S", "4e", 0.454, 0.1296, 0.0356]], "relaxed_in": "r²SCAN+rVV10", "starting_structure": "a measured one from the Crystallography Open Database"}, "ground_state": {"method": "r²SCAN+rVV10", "program": "dft", "energy_above_hull_meV_per_atom": 0, "magnetic_order": "antiferromagnetic", "kind_of_order_is_decided_in_this_method": false}, "notes_on_the_results": {"notes": ["The conduction band comes within 0.02 eV of its bottom at the zone-boundary point k = (0.5, 0, 0.5) too.", "Electrons, whose edge lies at the zone-boundary point k = (0.5, 0.5, 0): 54 mₑ at 6° from a, 130 at 6° from the normal to the ab plane and over 76000 along b, with a harmonic mean of 110. Their band comes within 0.02 eV of that edge at the zone-boundary point k = (0.5, 0, 0.5), where the gap counts as direct. Their density-of-states mass, with all bands and valleys, is 11.5 mₑ. At the edge's own wavevector, the next band of its spin lies 0.09 eV higher. Among the states within 0.1 eV of the edge, that vertical distance is no smaller.", "Holes, whose edge lies at the zone-boundary point k = (0.5, 0, 0.5): 6.88 mₑ along a, 52 normal to the ab plane and 20000 along b, with a harmonic mean of 18.2. Their density-of-states mass, with all bands and valleys, is 6.75 mₑ. At the edge's own wavevector, the next band of its spin lies 0.09 eV lower. Among the states within 0.1 eV of the edge, that vertical distance falls to about 0.03 eV.", "The gap of these bands, 0.85 eV, is well under HSE06's, 2.79, so their edges may be other states than the real ones, or have other shapes.", "The remaining notes are on the crystal's structure and ground state.", "The ground state's moments on plutonium are the spins alone, without the orbital moments that spin–orbit coupling brings. The real moments on plutonium, and their order, may be quite different, or they may vanish.", "The magnetic order is undecided, since the lowest states are too close to rank with confidence.", "The ground state's band edges weren't searched for again with spin–orbit coupling, so its gap with that may be too wide."], "on_the_method": {"known_error": "We have no test on magnets or on bands as narrow as its electrons' and holes', whose masses depend strongly on the functional, and whose real carriers often hop as small polarons."}}, "run_times": {"this_property": ["r²SCAN+rVV10 single point with band energies, 7 runs (56 atoms, 36 k-points, spin-polarised): from 11 min (bands at 1 k-point) to 32 min (bands at 160 k-points) on 16 vCPUs, summing to 2.3 h.", "BoltzTraP2, band interpolation and Boltzmann transport (56 atoms, 16 bands, 111 irreducible k-points): 4 s on 4 vCPUs (AMD EPYC).", "Together these used 37 vCPU-hours."]}}